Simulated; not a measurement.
{"formula": "ScMn6Sn2Ge4", "space_group": "P6/mmm", "property": "relaxed structure and formation energy", "method": {"name": "r²SCAN", "program": "dft", "known_error": "On magnetic metals in our tests, it missed measured formation enthalpies by 0.08 eV per atom and volumes by 2% on average. Its competing phases and elements may have used any of our builds. Put on one zero, their energies agreed within 0.13 meV per atom in nine of ten, but about one magnetic run in fifty ended in another state."}, "notes": ["A learned potential took the relaxation's first steps, and DFT finished it. No distortion of lower symmetry was looked for, except any that an order of spins or orbitals brings, so the crystal may be unstable against one.", "The values with spin–orbit coupling rest on a further run, with no atom moved and the spins started along c. All the others leave it out.", "The hull is built from a list of measured and predicted phases of these elements, in the same method. Most of those were relaxed by a learned potential and then loosely by DFT, which in a few left the potential's cell as it was.", "In our tests the cohesive energies of 22 transition metals missed by 0.4 eV per atom on average, and a compound carries its elements' errors in proportion.", "The states at the Fermi level are averaged over about 0.1 eV.", "A label such as Ge1 counts that element's sites, in the structure's order.", "Our list of phases has no other structure of this formula, so none was compared.", "r²SCAN puts grey tin, the reference for Sn, about 0.1 eV per atom too far below white tin, the metal (against the real difference in Mehl et al., arXiv:2010.07168). So a metal's formation energy can be about 0.1 eV too high for each Sn atom, as our fit to measured intermetallics also finds, with a wide scatter. That changes its energy above the hull only where elemental Sn is a competing phase.", "r²SCAN can give a metal moments that are too large, or that the real one lacks, and can choose the wrong order."], "structure": {"cell": {"a": 5.246, "c": 8.299}, "sites": [["Sc", "1a", 0, 0, 0], ["Mn", "6i", 0.5, 0, 0.2458], ["Sn", "2e", 0, 0, 0.3345], ["Ge", "2c", "1/3", "2/3", 0], ["Ge", "2d", "1/3", "2/3", 0.5]], "relaxed_in": "r²SCAN", "before_relaxation": {"source": "a calculated one from the Open Quantum Materials Database", "space_group": "P6/mmm", "cell": {"a": 5.236, "c": 8.283}, "sites": [["Sc", "1a", 0, 0, 0], ["Mn", "6i", 0.5, 0, 0.2454], ["Sn", "2e", 0, 0, 0.334], ["Ge", "2c", "1/3", "2/3", 0], ["Ge", "2d", "1/3", "2/3", 0.5]]}}, "values": {"formation_energy_eV_per_atom": -0.214, "energy_above_hull_meV_per_atom": 63, "cohesive_energy_eV_per_atom": 3.71, "band_gap_eV": 0.0, "states_at_fermi_level_per_eV_per_atom": 0.33, "unenhanced_sommerfeld_coefficient_mJ_per_K2_per_mol_of_atoms": 0.77, "density_g_per_cm3": 7.58, "volume_Å3_per_atom": 15.21, "magnetic_order": "antiferromagnetic", "kind_of_order_is_decided_in_this_method": true, "net_moment_μB_per_formula_unit": 0.0, "formation_energy_with_spin_orbit_eV_per_atom": -0.215, "band_gap_with_spin_orbit_eV": 0.0, "states_at_fermi_level_with_spin_orbit_per_eV_per_atom": 0.33, "dimensions_of_bonding": 3, "is_polar": false, "nearest_neighbours_Å": {"Mn–Ge": 2.54, "Mn–Sn": 2.72, "Sc–Sn": 2.78}, "neighbours": {"Sc": "2 Sn at 2.78 Å, 6 Ge at 3.03 Å and 12 Mn at 3.32 Å", "Mn": "4 Ge (2 at 2.54 and 2 at 2.60 Å), 4 Mn at 2.62 Å, 2 Sn at 2.72 Å and 2 Sc at 3.32 Å [distorted icosahedron]", "Sn": "6 Mn at 2.72 Å, 1 Sn at 2.75 Å, 1 Sc at 2.78 Å and 6 Ge at 3.33 Å", "Ge1": "6 Mn at 2.54 Å, 3 Sc at 3.03 Å and 3 Ge at 3.03 Å", "Ge2": "6 Mn at 2.60 Å, 3 Ge at 3.03 Å and 6 Sn at 3.33 Å"}, "lowest_mixture_of_other_formulas": [{"formula": "Mn5Ge3", "space_group": "P6_3/mcm", "share_of_atoms": 0.615, "formation_energy_eV_per_atom": -0.193, "structure_is_from": "the Materials Project"}, {"formula": "ScMnGe", "space_group": "Pnma", "share_of_atoms": 0.231, "formation_energy_eV_per_atom": -0.687, "structure_is_by_analogy": true}, {"formula": "Sn", "share_of_atoms": 0.154}], "energy_above_that_mixture_meV_per_atom": 63}, "notes_on_the_results": {"notes": ["The formation energy is relative to hcp Sc (ferromagnetic in r²SCAN, unlike the real metal; the moments lower that metal by about 40 meV per Sc atom), antiferromagnetic δ-Mn (lower in r²SCAN than its usual form), grey Sn and diamond Ge."]}, "run_times": {"relaxation_and_ground_state": ["The learned potential PET-OMat, first guess at the structure, which DFT may not use (13 atoms): 7 s on 4 vCPUs (AMD EPYC).", "r²SCAN single point, 2 runs (13 atoms, spin-polarised): 27 s (75 k-points) and 36 s (320 k-points, light settings) on 4 vCPUs (AMD EPYC).", "r²SCAN relaxation, 5 runs (spin-polarised): from 13 s (13 atoms, 245 k-points, 6 steps) to 50 s (26 atoms, 147 k-points, 6 steps) on 16 vCPUs (AMD EPYC), summing to 2.5 min.", "r²SCAN single point, 7 runs (13 atoms, light settings): from 13 s (320 k-points) to 33 s (320 k-points, spin-polarised) on 4 vCPUs (AMD EPYC), summing to 2.8 min.", "r²SCAN single point, 18 runs (spin-polarised): from 11 s (26 atoms, 147 k-points, light settings) to 59 s (26 atoms, 256 k-points, light settings) on 16 vCPUs, summing to 7.1 min.", "r²SCAN single point with band energies (26 atoms, 300 k-points, bands at 78 k-points, spin-polarised): 83 s on 16 vCPUs (AMD EPYC).", "r²SCAN single point with density of states (26 atoms, 72 k-points, 576-point k-mesh for the density of states, spin-polarised): 32 s on 16 vCPUs (AMD EPYC).", "r²SCAN+SOC single point with density of states (26 atoms, 72 k-points, 576-point k-mesh for the density of states): 1.9 min on 16 vCPUs (AMD EPYC).", "Together these used 3.8 vCPU-hours."]}}